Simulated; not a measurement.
{"formula": "Rb5PaO5", "space_group": "C2/c", "property": "band gap", "method": {"name": "HSE06, without phonons or spin–orbit coupling, but for the values that name the coupling", "program": "dft", "known_error": "In our three tests on gaps that end in an empty f level, HSE06 without spin–orbit coupling lay 0 to 1.1 eV above the measured optical gap."}, "notes": ["The change that spin–orbit coupling makes to the gap is from HSE06 made self-consistent with it.", "Coordinates of k are in the reciprocal axes of the conventional cell.", "The remaining notes are on the crystal's structure and ground state.", "Few compounds of Pa have been made, so a missing competing phase is likelier than usual."], "values": {"band_gap_eV": 3.06, "gap_type": "indirect", "valence_top_at": "zone-boundary point k = (0, 1, 0)", "conduction_bottom_at": "Γ", "least_direct_gap_eV": 3.13, "least_direct_gap_at": "Γ", "band_gap_with_spin_orbit_eV": 2.87, "gap_type_with_spin_orbit": "indirect, but nearly direct", "least_direct_gap_with_spin_orbit_eV": 2.9}, "structure": {"cell": {"a": 7.581, "b": 11.611, "c": 12.045, "beta": 106.8}, "sites": [["Rb", "4e", 0, 0.0792, 0.25], ["Rb", "8f", 0.129, 0.1277, 0.5519], ["Rb", "8f", 0.1498, 0.3815, 0.0825], ["Pa", "4e", 0, 0.6517, 0.25], ["O", "4e", 0, 0.8354, 0.25], ["O", "8f", 0.1422, 0.3598, 0.621], ["O", "8f", 0.2499, 0.105, 0.1183]], "relaxed_in": "r²SCAN", "starting_structure": "a guess, made by putting other elements into another crystal's structure, and relaxing or resizing it with learned potentials"}, "ground_state": {"method": "r²SCAN", "program": "dft", "energy_above_hull_meV_per_atom": 0, "band_gap_eV": 2.1, "band_gap_with_spin_orbit_eV": 1.92, "magnetic_order": "none"}, "run_times": {"this_property": ["HSE06 single point with band energies (22 atoms, 18 k-points, bands at 4 k-points): 4.7 min on 16 vCPUs (Intel Xeon).", "HSE06 single point (22 atoms, 12 k-points): 85 s on 16 vCPUs (Intel Xeon).", "HSE06+SOC single point (22 atoms, 12 k-points): 26 min on 16 vCPUs (Intel Xeon).", "Together these used 8.6 vCPU-hours."]}}